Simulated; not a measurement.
{"formula": "C22H22Cl2CuN2O8S2", "space_group": "P-1", "property": "relaxed structure and formation energy", "method": {"name": "r²SCAN+rVV10", "program": "dft", "known_error": "On molecular and organic crystals with hydrogen in our tests, none with a Hubbard U, it put 14 formation energies 0.1 eV per atom below their measured enthalpies, and made volumes 5% too small, on average. Its competing phases and elements may have used any of our builds. Put on one zero, their energies agreed within 0.13 meV per atom in nine of ten, but about one magnetic run in fifty ended in another state."}, "notes": ["The hull is built from a list of measured and predicted phases of these elements, in the same method. Most of those were relaxed by a learned potential and then loosely by DFT, which in a few left the potential's cell as it was.", "In our tests the cohesive energies of 22 transition metals missed by 0.4 eV per atom on average, and a compound carries its elements' errors in proportion.", "The formation energy leaves out zero-point energy, which matters with so much hydrogen.", "The cohesive energy is relative to free atoms, and not to free molecules.", "An organic compound can lie far above the hull and still keep, since its bonds change only over high barriers.", "The groups are judged by their atoms' distances, and leave out bonds to metals.", "A label such as H1 counts that element's sites, in the structure's order.", "Our list of phases has no other structure of this formula, so none was compared.", "r²SCAN binds monovalent Cu in oxides too weakly against divalent Cu and the metal, by about 0.1 eV for each Cu atom in our test against measurement. So it makes Cu₂O unstable against CuO and Cu, though the real one is stable.", "Without a U, the gap in r²SCAN+rVV10 of a compound with moments on an open d shell can be several times too narrow.", "r²SCAN+rVV10 can choose the wrong magnetic order, or give one to a crystal that really has none."], "caution": "Some of these results are doubtful; see the notes after them.", "structure": {"cell": {"a": 7.689, "b": 8.815, "c": 9.781, "alpha": 66.03, "beta": 87.5, "gamma": 78.88}, "sites": [["N", "2i", 0.1051, 0.1499, 0.0684], ["H", "2i", 0.0003, 0.4732, 0.7121], ["H", "2i", 0.0538, 0.1772, 0.6327], ["H", "2i", 0.2203, 0.2536, 0.694], ["H", "2i", 0.2767, 0.4841, 0.1629], ["H", "2i", 0.3003, 0.5416, 0.6373], ["H", "2i", 0.3013, 0.2538, 0.4499], ["H", "2i", 0.2832, 0.0396, 0.508], ["H", "2i", 0.3464, 0.1159, 0.9746], ["H", "2i", 0.4014, 0.7568, 0.6972], ["H", "2i", 0.4547, 0.0945, 0.5858], ["H", "2i", 0.4633, 0.3266, 0.0254], ["Cu", "1a", 0, 0, 0], ["C", "2i", 0.0024, 0.2303, 0.1461], ["C", "2i", 0.0495, 0.5658, 0.7385], ["C", "2i", 0.0615, 0.3533, 0.1822], ["C", "2i", 0.1653, 0.8097, 0.8064], ["C", "2i", 0.1937, 0.1529, 0.6647], ["C", "2i", 0.2141, 0.6034, 0.6976], ["C", "2i", 0.2311, 0.3894, 0.1373], ["C", "2i", 0.265, 0.1845, 0.0317], ["C", "2i", 0.2723, 0.7261, 0.7318], ["C", "2i", 0.3163, 0.1317, 0.5458], ["C", "2i", 0.3327, 0.304, 0.0631], ["O", "2i", 0.1678, 0.7475, 0.1788], ["O", "2i", 0.2501, 0.8285, 0.3669], ["O", "2i", 0.3427, 0.5458, 0.3888], ["O", "2i", 0.4662, 0.7672, 0.2072], ["S", "2i", 0.2339, 0.9688, 0.8446], ["Cl", "2i", 0.3086, 0.7222, 0.2874]], "relaxed_in": "r²SCAN+rVV10", "before_relaxation": {"source": "a measured one from the Crystallography Open Database", "space_group": "P-1", "cell": {"a": 7.863, "b": 8.983, "c": 9.942, "alpha": 66.95, "beta": 87.32, "gamma": 79.51}, "sites": [["N", "2i", 0.1035, 0.1514, 0.066], ["H", "2i", 0.0078, 0.4898, 0.7155], ["H", "2i", 0.0693, 0.1599, 0.6357], ["H", "2i", 0.1994, 0.2453, 0.6822], ["H", "2i", 0.2725, 0.4654, 0.1584], ["H", "2i", 0.2771, 0.5499, 0.649], ["H", "2i", 0.28, 0.2271, 0.4595], ["H", "2i", 0.2957, 0.0354, 0.5313], ["H", "2i", 0.3296, 0.1294, 0.9811], ["H", "2i", 0.3757, 0.7527, 0.7024], ["H", "2i", 0.4259, 0.1208, 0.5778], ["H", "2i", 0.4403, 0.3235, 0.0341], ["Cu", "1a", 0, 0, 0], ["C", "2i", 0.0033, 0.2308, 0.1462], ["C", "2i", 0.0464, 0.5683, 0.7397], ["C", "2i", 0.0628, 0.3517, 0.1808], ["C", "2i", 0.1616, 0.8104, 0.8059], ["C", "2i", 0.1878, 0.147, 0.6675], ["C", "2i", 0.2066, 0.6053, 0.6986], ["C", "2i", 0.2304, 0.3867, 0.137], ["C", "2i", 0.2604, 0.186, 0.0305], ["C", "2i", 0.2666, 0.7278, 0.7311], ["C", "2i", 0.3085, 0.1311, 0.5481], ["C", "2i", 0.3296, 0.3033, 0.0627], ["O", "2i", 0.1722, 0.7528, 0.1745], ["O", "2i", 0.2563, 0.8325, 0.3587], ["O", "2i", 0.3407, 0.5584, 0.3772], ["O", "2i", 0.4622, 0.7729, 0.2001], ["S", "2i", 0.2311, 0.9688, 0.8428], ["Cl", "2i", 0.3102, 0.7285, 0.2795]]}}, "values": {"formation_energy_eV_per_atom": -0.074, "energy_above_hull_meV_per_atom": 495, "cohesive_energy_eV_per_atom": 4.59, "band_gap_eV": 1.34, "gap_is_direct": false, "least_direct_gap_eV": 1.6, "density_g_per_cm3": 1.79, "volume_Å3_per_atom": 10.07, "magnetic_order": "ferromagnetic", "kind_of_order_is_decided_in_this_method": false, "net_moment_μB_per_formula_unit": 1.0, "covalent_groups_of_non_metals_per_formula_unit": {"C11H11NS": 2, "ClO4": 2}, "dimensions_of_bonding": 0, "is_polar": false, "nearest_neighbours_Å": {"H–C": 1.08, "N–C": 1.32, "C–C": 1.37, "O–Cl": 1.44, "C–S": 1.76, "N–Cu": 2.01}, "neighbours": {"N": "2 C at 1.32 and 1.37 Å (118° apart) and 1 Cu at 2.01 Å", "H1, H2, H3, H4, H5, H6, H7, H8, H9, H10 and H11": "1 C at 1.08 to 1.09 Å", "Cu": "2 N at 2.01 Å (180° apart), 2 S at 2.35 Å and 2 O at 2.37 Å [CuN₂S₂O₂ octahedron, uneven bonds, angles 83 to 97°]", "C1": "1 N at 1.37 Å and 2 C at 1.41 and 1.42 Å", "C2, C6, C7, C9 and C11": "1 H at 1.08 Å and 2 C at 1.37 to 1.41 Å (C–C–C 119 to 121°)", "C3": "3 C (2 at 1.41 and 1 at 1.42 Å)", "C4": "2 C at 1.38 and 1.41 Å (120° apart) and 1 S at 1.76 Å", "C5": "2 H at 1.09 Å (110° apart), 1 C at 1.51 Å and 1 S at 1.83 Å (C–C–S 113°)", "C8": "1 H at 1.08 Å, 1 N at 1.32 Å and 1 C at 1.40 Å (N–C–C 124°)", "C10": "3 H at 1.09 Å and 1 C at 1.51 Å", "O1": "1 Cl at 1.47 Å and 1 Cu at 2.37 Å (Cl–O–Cu 130°)", "O2, O3 and O4": "1 Cl at 1.44 to 1.45 Å", "S": "2 C at 1.76 and 1.83 Å (103° apart) and 1 Cu at 2.35 Å", "Cl": "4 O (2 at 1.44, 1 at 1.45 and 1 at 1.47 Å)"}, "lowest_mixture_of_other_formulas": [{"formula": "C", "share_of_atoms": 0.364}, {"formula": "H2O", "space_group": "R-3", "share_of_atoms": 0.356, "formation_energy_eV_per_atom": -1.067, "structure_is_from": "the Materials Project"}, {"formula": "NH4Cl", "space_group": "P-43m", "share_of_atoms": 0.203, "formation_energy_eV_per_atom": -0.706, "structure_is_from": "the Materials Project"}, {"formula": "CuS2", "space_group": "Pnnm", "share_of_atoms": 0.051, "formation_energy_eV_per_atom": -0.214, "structure_is_from": "the Materials Project"}, {"formula": "CO2", "space_group": "Pa-3", "share_of_atoms": 0.025, "formation_energy_eV_per_atom": -1.384, "structure_is_from": "the Materials Project"}], "energy_above_that_mixture_meV_per_atom": 495}, "measured": ["Measured at 173 K: a = 7.863 Å, b = 8.983 Å, c = 9.942 Å, α = 66.95°, β = 87.32° and γ = 79.51° (Su et al., Dalton Transactions, 2003; COD 7031132). The relaxed volume is 6.5% smaller. In the measured cell, the relaxed fractional coordinates put every atom but H within 0.13 Å of its measured place, and every H within 0.30 Å. A measured place of H is often rough, above all where it was found with X-rays, which hardly see H and put it too near the atom that it is bonded to."], "notes_on_the_results": {"notes": ["DFT reaches this structure both by itself and after a learned potential has taken the relaxation's first steps. No distortion of lower symmetry was looked for, except any that an order of spins or orbitals brings, so the crystal may be unstable against one.", "Another state ties with parallel spins, which are shown by convention.", "Its volume ends 6% smaller than in the measured structure from which it began. The calculation leaves out thermal and zero-point expansion.", "Through its 2 N, 2 O and 2 S, Cu shares corners with 2 Cl. Through its 4 O, Cl shares a corner with 1 Cu. That count leaves out C.", "The strongest bonds, judged by their lengths, form separate CuC₂₂O₈N₂H₂₂S₂Cl₂ groups, and the shortest contact between those is H–O at 2.27 Å. Between atoms other than H it is C–O at 3.00 Å.", "The formation energy is relative to N₂ molecules, H₂ molecules, fcc Cu, graphite, O₂ molecules, orthorhombic S₈ and Cl₂ molecules.", "The magnetic order is undecided, since the lowest states are too close to rank with confidence. The spins lie 7.7 Å or more apart and hardly couple, so they would be paramagnetic at all but the lowest temperatures.", "The band gap runs from the top of the valence bands at the zone-boundary point k = (0, 0.5, 0.5) in the majority spin to the bottom of the conduction bands at the zone-boundary point k = (0.5, 0, 0) in the other. The least direct gap within one spin lies at a point near k = (−0.28, 0.27, 0.03). Here k is in the reciprocal axes of the conventional cell."]}, "run_times": {"relaxation_and_ground_state": ["The learned potential PET-MAD, first guess at the structure, which DFT may not use (59 atoms): 38 s on 4 vCPUs (Intel Xeon).", "r²SCAN+rVV10 single point, 17 runs: from 7 s (59 atoms, 12 k-points, spin-polarised, light settings) to 22 s (118 atoms, 6 k-points, spin-polarised, light settings) on 16 vCPUs, summing to 3.6 min.", "r²SCAN+rVV10 relaxation, 5 runs (spin-polarised): from 29 s (59 atoms, 72 k-points, 2 steps) to 1.8 min (118 atoms, 48 k-points, 2 steps) on 16 vCPUs, summing to 5.0 min.", "r²SCAN+rVV10 single point with band energies, 2 runs (59 atoms, 96 k-points, spin-polarised): 86 s (bands at 74 k-points) and 2.0 min (bands at 79 k-points) on 16 vCPUs (AMD EPYC).", "Together these used 3.2 vCPU-hours."]}}